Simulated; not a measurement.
{"film": "amorphous In–Ga oxide (In:Ga = 1:1)", "defect": "an oxygen vacancy", "method": "Plane-wave PAW DFT in VASP 6.6.1, with the potentials In_d, Ga_d_GW, Zn, O and H, at 450 eV, in a periodic amorphous cell of about 72 metal atoms, made self-consistent at the one k-point (¼, ¼, ¼). Each run begins with a rough one in PBEsol, which in a charged cell gives a BRMIX warning, as it starts from neutral atoms. Every run is a single point at a structure that r²SCAN relaxed in our DFT code, in a cell that a learned potential had quenched. A defect's structure is a minimum from a search about one site. It needn't be the lowest there, nor its charge the stable one. The cell has one defect for about 100 O, and a uniform background cancels any charge. Its O are matched to the perfect film's by the least movement, which also names any vacant site, and a distance from the defect is from the nearest of that site and its H. r²SCAN and LAK are meta-GGAs, and HSE06 is a screened hybrid. A hyperfine coupling, as ESR or ENDOR sees it, is between the cell's one unpaired electron and a nucleus, with the atoms at rest, scalar relativity and no spin–orbit coupling. It has an isotropic (Fermi contact) part and a dipolar one, and its principal values include both. The core's polarisation is included for O, and left out for the metals. The nuclear g-factors are 5.586 for ¹H, −0.758 for ¹⁷O, 1.231 for ¹¹⁵In, 1.344 for ⁶⁹Ga and 0.350 for ⁶⁷Zn, from PySCF's table. An atom's spin is that within its own sphere, so the atoms' spins add up to less than one, and H's small sphere holds only about 37% of a neutral H atom's. The spread is the share of the atoms over which the spin lies, by the participation ratio of their spins' sizes. The pattern's standard deviation is that in field of all the ESR lines together, resolved splittings included, from the couplings of all the cell's In, Ga and H, taken as those isotopes, over all directions, at a g of 2 and in a much greater field. It isn't one line's width, and where one nucleus gives most of it, ESR may see separate lines. In, Ga and Zn count as bonded to O within 2.65, 2.35 and 2.5 Å, and to H within 2.45, 2.2 and 2.25, and H to O within 1.3.", "film's_making": "The film is modelled by 8 cubic, periodic and stoichiometric cells of 180 atoms, with no surface and no hydrogen of their own. A learned potential cooled each from a melt, at 10 K/ps from 1,900 to 700 K, at no pressure. r²SCAN relaxed the cells to zero pressure, though a cube keeps a shear stress of about 1 GPa, and aged them: it put a vacancy (neutral, and +2) or a proton at each O, or a hydride beside each metal atom, relaxed, undid that and relaxed again, and kept any form that was over 0.04 eV lower with no O–O or metal–metal bond. A wider search can still find lower ones. A sputtered or ALD film isn't made so, and its structure may differ.", "known_errors": "Such a form is almost never the stable one, and many sites have none. Of about 2,100, 99% lay over the mean of the two neighbouring charges in HSE06, and a neutral H atom by 1.7 to 3.2 eV. In eight small radicals in r²SCAN, each element's largest principal values were on average within 3% of those of PySCF with all electrons. In another, whose spin lies in a p orbital of O, r²SCAN's isotropic part there was 50% too large, and HSE06's 4%. At a Zn with spin in its d shell, the core's term that is left out can exceed the isotropic coupling. In six defects' cells in r²SCAN, four k-points moved the largest isotropic coupling by at most 3%, though in three the gap closed, so a larger cell, which wasn't tried, might not hold the electron so. LAK's and HSE06's values are at r²SCAN's structure, and would differ at their own. No second code has repeated a film.", "lab_check": "Against the largest principal values at ten nuclei, of interstitial Zn in ZnSe, H in CaF₂, muonium in MgO and the radicals ZnH, GaO and InO, HSE06's median miss was 5%, with eight within 30%, which passes our bars of 15% and three quarters. r²SCAN's was 5%, and LAK's 6%. But the only Ga and In among them, in GaO and InO, were 46 and 68% too small in HSE06, 30 and 44% in r²SCAN, and 10 and 12% in LAK. We found no measured coupling of a vacancy, or in a film.", "series": "Hyperfine couplings: oxygen vacancies in amorphous In–Ga oxide (In:Ga = 1:1)", "cell": {"name": "cell 4, site 91, from a later search", "atoms_with_no_defect": "In36 Ga36 O108", "side_Å": 13.31, "film's_density_g/cm³": 6.02}, "charge": "+1", "metals_about_the_vacant_site_in_the_perfect_film": "In3Ga", "atoms_within_4_Å_of_the_defect_or_described_below,_by_their_numbers_in_this_cell,_xyz_in_Å": "the vacant site: 0.00 0.00 0.00; In 15: 0.44 -1.99 -0.25; In 21: -1.83 0.95 0.86; In 17: 1.00 -0.07 2.31; O 128: 1.82 1.53 1.15; O 164: 2.39 0.28 -1.34; O 115: 0.81 -2.14 1.88; O 165: -1.04 0.44 2.85; O 118: -0.89 2.84 1.02; O 80: -3.05 -0.67 0.44; Ga 52: 1.53 1.49 -2.36; O 104: 0.01 -2.22 -2.29; O 168: 0.05 0.78 -3.11; O 96: -2.22 2.03 -1.18; Ga 60: 3.19 0.48 0.31; O 136: -1.12 -3.16 0.45; O 169: 0.79 2.99 -1.45; Ga 69: -1.70 1.15 -2.73; O 102: -2.41 -0.54 -2.39; O 157: 3.03 -0.80 1.65; Ga 54: -2.65 -2.31 1.10; O 85: 2.20 -2.89 -1.02; In 12: 1.33 3.52 0.60; In 34: 2.53 -3.04 2.70", "electrons": "one more than O²⁻, OH⁻, H⁻ and H₂ need", "spin's_spread": {"r²SCAN": 0.064, "LAK": 0.059, "HSE06": 0.054}, "atom_with_the_most_spin_in_its_sphere": {"r²SCAN": "In 15", "LAK": "In 15", "HSE06": "In 15"}, "nuclei,_which_are_any_H_and_the_atoms_with_the_most_spin_or_contact_density": [{"nucleus": "¹¹⁵In of atom 15", "neighbours": "O at 2.07, 2.10, 2.12 and 2.17 Å; nearest metal Ga at 2.99 Å", "from_the_defect_Å": 2.06, "in_the_perfect_film": "O at 2.04, 2.09, 2.11, 2.15 and 2.16 Å; nearest metal Ga at 2.99 Å", "moved_from_there_Å": 0.13, "spin_in_s,_p_and_d": {"r²SCAN": "0.069 0.058 0.008", "LAK": "0.072 0.065 0.006", "HSE06": "0.079 0.058 0.008"}, "isotropic_coupling_MHz": {"r²SCAN": 2102, "LAK": 2065, "HSE06": 2218}, "principal_values_MHz": {"r²SCAN": [2038, 2043, 2224], "LAK": [1994, 2000, 2200], "HSE06": [2150, 2156, 2349]}}, {"nucleus": "¹⁷O of atom 115", "neighbours_(and_how_many_O_each_metal_has)": "In at 2.11 Å (7 O), In at 2.13 Å (5 O), In at 2.17 Å (4 O), In at 2.27 Å (7 O)", "from_the_defect_Å": 2.96, "in_the_perfect_film": "In at 2.09 Å (7 O), In at 2.15 Å (6 O), In at 2.15 Å (5 O), In at 2.27 Å (7 O)", "moved_from_there_Å": 0.03, "spin_in_s,_p_and_d": {"r²SCAN": "0.008 0.055 0.000", "LAK": "0.008 0.059 0.000", "HSE06": "0.009 0.056 0.000"}, "isotropic_coupling_MHz": {"r²SCAN": -76, "LAK": -77, "HSE06": -83}, "principal_values_MHz": {"r²SCAN": [-65, -66, -98], "LAK": [-66, -66, -99], "HSE06": [-71, -72, -106]}}, {"nucleus": "¹¹⁵In of atom 21", "neighbours": "O at 2.07, 2.12, 2.15, 2.20 and 2.34 Å; nearest metal Ga at 2.93 Å", "from_the_defect_Å": 2.23, "in_the_perfect_film": "O at 2.08, 2.16, 2.17, 2.20, 2.21 and 2.33 Å; nearest metal Ga at 2.96 Å", "moved_from_there_Å": 0.05, "spin_in_s,_p_and_d": {"r²SCAN": "0.027 0.021 0.007", "LAK": "0.027 0.021 0.007", "HSE06": "0.030 0.021 0.007"}, "isotropic_coupling_MHz": {"r²SCAN": 830, "LAK": 737, "HSE06": 829}, "principal_values_MHz": {"r²SCAN": [802, 805, 883], "LAK": [706, 710, 796], "HSE06": [799, 802, 885]}}, {"nucleus": "¹⁷O of atom 165", "neighbours_(and_how_many_O_each_metal_has)": "In at 2.17 Å (5 O), In at 2.20 Å (5 O), In at 2.31 Å (7 O), In at 2.33 Å (6 O)", "from_the_defect_Å": 3.06, "in_the_perfect_film": "In at 2.18 Å (6 O), In at 2.21 Å (6 O), In at 2.28 Å (7 O), In at 2.30 Å (6 O)", "moved_from_there_Å": 0.01, "spin_in_s,_p_and_d": {"r²SCAN": "0.005 0.033 0.000", "LAK": "0.005 0.035 0.000", "HSE06": "0.006 0.031 0.000"}, "isotropic_coupling_MHz": {"r²SCAN": -49.4, "LAK": -47.9, "HSE06": -52.0}, "principal_values_MHz": {"r²SCAN": [-42.3, -43.1, -62.9], "LAK": [-41.3, -41.6, -61.0], "HSE06": [-44.7, -45.5, -65.7]}}, {"nucleus": "¹¹⁵In of atom 17", "neighbours": "O at 2.08, 2.13, 2.13, 2.17 and 2.26 Å; nearest metal Ga at 3.02 Å", "from_the_defect_Å": 2.52, "in_the_perfect_film": "O at 2.11, 2.15, 2.16, 2.18, 2.26 and 2.39 Å; nearest metal Ga at 3.02 Å", "moved_from_there_Å": 0.15, "spin_in_s,_p_and_d": {"r²SCAN": "0.010 0.004 0.004", "LAK": "0.008 0.003 0.004", "HSE06": "0.012 0.005 0.004"}, "isotropic_coupling_MHz": {"r²SCAN": 310, "LAK": 235, "HSE06": 327}, "principal_values_MHz": {"r²SCAN": [299, 300, 330], "LAK": [223, 225, 257], "HSE06": [315, 316, 350]}}, {"nucleus": "¹¹⁵In of atom 34", "neighbours": "O at 2.11, 2.12, 2.24, 2.25, 2.25, 2.41 and 2.52 Å; nearest metal Ga at 3.01 Å", "from_the_defect_Å": 4.79, "in_the_perfect_film": "O at 2.09, 2.12, 2.23, 2.24, 2.27, 2.40 and 2.53 Å; nearest metal Ga at 3.02 Å", "moved_from_there_Å": 0.05, "spin_in_s,_p_and_d": {"r²SCAN": "0.005 0.002 0.000", "LAK": "0.005 0.002 0.000", "HSE06": "0.005 0.002 0.000"}, "isotropic_coupling_MHz": {"r²SCAN": 152, "LAK": 124, "HSE06": 141}, "principal_values_MHz": {"r²SCAN": [149, 150, 157], "LAK": [121, 121, 129], "HSE06": [138, 138, 147]}}], "ESR_pattern's_standard_deviation_mT": {"whole": {"r²SCAN": 235.3, "LAK": 227.2, "HSE06": 246.3}, "without_the_nucleus_that_adds_most": {"r²SCAN": 93.7, "LAK": 81.4, "HSE06": 93.6}}, "run_times": ["r²SCAN single point with spin, and hyperfine couplings, in VASP (179 atoms): 2,747 s on 16 vCPUs (AMD EPYC).", "LAK single point with spin, and hyperfine couplings, in VASP (179 atoms): 3,858 s on 16 vCPUs (AMD EPYC).", "HSE06 single point with spin, and hyperfine couplings, in VASP (179 atoms): 3,622 s on 32 vCPUs (Intel Xeon)."]}